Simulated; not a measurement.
{"formula": "NiSbTe", "space_group": "Pmn2_1", "property": "electric field gradients and quadrupole couplings", "method": {"name": "r²SCAN", "program": "our DFT code", "known_error": "In our tests on 74 crystals, 83 quadrupole couplings of various elements lay typically 10% from the measured ones, and within 25% four times in five, though small ones can be far off."}, "notes": ["The gradients are for atoms at rest. Vzz is the tensor's principal value of largest size. A coupling is the size of eQVzz/h, for the isotope's tabulated quadrupole moment Q (Stone, IAEA, INDC(NDS)-0833, 2021).", "Spin–orbit coupling is left out, which can move the gradients at and beside Sb and Te. In our tests it moved some heavy elements' by next to nothing, and Bi's in Bi₂Se₃ by over half.", "The gradient at Ni is less sure than the known error says. In our repeats of gradients over 0.3 × 10²¹ V/m² that passed our other checks, our DFT code's and VASP's sizes differed by over a quarter at 17 of 48 sites of Ni and 12 of 44 of Ir, against 4% of all others."], "caution": "Some of these results are doubtful; see the notes after them.", "structure": {"cell": {"a": 3.943, "b": 5.297, "c": 6.327}, "sites": [["Ni", "2a", 0, 0.2482, 0], ["Sb", "2a", 0, 0.0239, 0.3614], ["Te", "2a", 0, 0.4684, 0.6355]], "relaxed_in": "r²SCAN", "starting_structure": "a calculated one from the Alexandria database"}, "values": {"sites": {"Ni": {"Vzz_1e21_V_per_m2": 2.06, "asymmetry": 0.06, "isotope": "61Ni", "quadrupole_coupling_size_MHz": 8.06, "highest_NQR_line_MHz": 4.03}, "Sb": {"Vzz_1e21_V_per_m2": 24.6, "asymmetry": 0.03, "Vzz_axis": "at 81° to its shortest bond (to Ni)", "isotope": "121Sb", "quadrupole_coupling_size_MHz": 323, "highest_NQR_line_MHz": 96.8}, "Te": {"Vzz_1e21_V_per_m2": -16.9, "asymmetry": 0.76}}}, "ground_state": {"method": "r²SCAN", "program": "our DFT code", "energy_above_hull_meV_per_atom": 23, "magnetic_order": "none"}, "notes_on_the_results": {"notes": ["Among the atoms of Sb, Vzz lies along 2 different directions.", "By Löwdin's projections, Sb's p orbital along the axis of Vzz holds 0.92 electrons, and the two across it 1.17 each on average. These counts move charge from anions to cations, so they compare only between sites with like neighbours, and to about 0.03 electron. In our tests such counts followed large changes of a gradient, but not always those of about 10%.", "At Ni and Te, a coarser mesh of k-points may change the gradient by up to a quarter, or by 0.04 × 10²¹ V/m² where it is small."]}, "run_times": {"this_property": ["Our DFT code, r²SCAN single point with electric field gradients (6 atoms, 2,970 k-points): 34 s on 16 vCPUs (AMD EPYC).", "Our DFT code, r²SCAN single point with electric field gradients (6 atoms, 1,320 k-points): 61 s on 4 vCPUs (AMD EPYC).", "Our DFT code, r²SCAN single point (6 atoms, 672 k-points): 50 s on 4 vCPUs (AMD EPYC).", "Together these used 16 vCPU-minutes."]}}